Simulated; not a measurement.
{"formula": "CdSO4", "space_group": "Pmn2_1", "property": "relaxed structure and ground state", "method": {"name": "BEEF-vdW", "program": "VASP 6.6.1", "in_general": "The crystal is relaxed with density functional theory in VASP, a plane-wave PAW code, using BEEF-vdW, a nonlocal van der Waals functional that was trained on molecules, solids and surfaces, with spin. DFT starts from a learned potential's guess (PET-MAD or PET-OMat) where that lies near the starting structure, and from the starting structure too where the guess goes far. A few collinear magnetic orders are tried wherever a moment survives, and the relaxation keeps the starting symmetry unless such an order lowers it. All this is at 0 K, for perfectly ordered crystals, without zero-point energy, spin–orbit coupling or a Hubbard U. VASP gives the energies, forces and stresses, and our own optimiser moves the atoms and the cell, with the stress corrected for the finite cutoff.", "caveats": ["This is the usual orthorhombic CdSO₄. We have no sound structure of the trigonal form that has also been reported."]}, "structure": {"cell": {"a": 6.602, "b": 4.897, "c": 4.92}, "sites": [["Cd", "2a", 0, 0.1258, 0], ["S", "2a", 0, 0.6736, 0.4583], ["O", "2a", 0, 0.3788, 0.3939], ["O", "2a", 0, 0.7069, 0.7576], ["O", "4b", 0.1801, 0.8133, 0.3315]], "relaxed_in": "BEEF-vdW", "starting_structure": "a measured one from the Crystallography Open Database", "before_relaxation": {"space_group": "Pmn2_1", "cell": {"a": 6.558, "b": 4.698, "c": 4.719}, "sites": [["Cd", "2a", 0, 0.1416, 0], ["S", "2a", 0, 0.6657, 0.4806], ["O", "2a", 0, 0.36, 0.4203], ["O", "2a", 0, 0.7009, 0.7921], ["O", "4b", 0.1798, 0.8052, 0.3513]]}}, "values": {"volume_Å3_per_atom": 13.26, "density_g_per_cm3": 4.35, "formation_energy_eV_per_atom": -1.345, "band_gap_eV": 3.15, "least_direct_gap_eV": 3.3, "magnetic_order": "none"}, "measured": ["Measured at an unlisted temperature: a = 6.558 Å, b = 4.698 Å and c = 4.719 Å (Zeitschrift für Kristallographie 153, 121, 1980; COD 8103529). The relaxed volume is 9.4% larger. In the measured cell, the relaxed fractional coordinates put every atom within 0.13 Å of its measured place."], "notes_on_the_results": {"notes": ["Relaxed CdSO₄: space group Pmn2_1, 12 atoms in the primitive cell, 13.26 Å³ per atom, 4.35 g/cm³", "Neighbours: Cd has 6 O at 2.29 to 2.53 Å. S has 4 O (2 at 1.48 and 2 at 1.51 Å). O1 has 1 S at 1.48 Å and 1 Cd at 2.30 Å (S–O–Cd 135°). O2 has 1 S at 1.48 Å and 1 Cd at 2.37 Å (S–O–Cd 127°). O3 has 1 S at 1.51 Å and 2 Cd at 2.29 and 2.53 Å.", "Formation energy: −1.345 eV per atom, from hcp Cd (space group P6_3/mmc), orthorhombic S₈ (space group Fddd) and O₂ molecules.", "Magnetism: no moments survive from a start with parallel spins.", "Band gap (BEEF-vdW): 3.15 eV, indirect, from the zone-boundary point k = (0, 0.5, 0) to Γ. The least direct gap is 3.30 eV, at Γ. Here k is in the reciprocal axes of the conventional cell."]}, "run_times": {"this_calculation": ["VASP, BEEF-vdW single point, 2 runs (12 atoms): 48 s (36 k-points, spin-polarised, light settings) and 77 s (144 k-points) on 16 vCPUs (AMD EPYC).", "The learned potential PET-OMat, finite-difference Hessian to precondition DFT's relaxation (12 atoms): 10 s on 4 vCPUs (Intel Xeon).", "VASP, BEEF-vdW relaxation (12 atoms, 36 k-points, 5 steps): 3.8 min on 16 vCPUs (AMD EPYC).", "VASP, BEEF-vdW single point with band energies (12 atoms, 72 k-points, bands at 124 k-points): 85 s on 16 vCPUs (Intel Xeon).", "Together these used 2.0 vCPU-hours."]}}